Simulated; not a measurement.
{"formula": "MgCu", "space_group": "R-3m", "property": "electric field gradients and quadrupole couplings", "method": {"name": "r²SCAN", "program": "dft", "known_error": "In our tests on 74 crystals, 83 quadrupole couplings of various elements lay typically 10% from the measured ones, and within 25% four times in five, though small ones can be far off."}, "notes": ["The gradients are for atoms at rest. Vzz is the tensor's principal value of largest size. A coupling is the size of eQVzz/h, for the isotope's tabulated quadrupole moment Q (Stone, IAEA, INDC(NDS)-0833, 2021). A site's number counts its element's sites in the structure's order."], "caution": "Some of these results are doubtful; see the notes after them.", "structure": {"cell": {"a": 5.07, "c": 12.636}, "sites": [["Mg", "3a", 0, 0, 0], ["Mg", "6c", 0, 0, 0.3822], ["Cu", "9d", 0.5, 0, 0.5]], "relaxed_in": "r²SCAN", "starting_structure": "a calculated one from the Alexandria database"}, "values": {"sites": {"Mg1": {"Vzz_1e21_V_per_m2": -2.49, "asymmetry": 0.0, "isotope": "25Mg", "quadrupole_coupling_size_MHz": 12.0, "highest_NQR_line_MHz": 3.59}, "Mg2": {"Vzz_1e21_V_per_m2": 0.27, "asymmetry": 0.0, "isotope": "25Mg", "quadrupole_coupling_size_MHz": 1.32, "highest_NQR_line_MHz": 0.396}, "Cu": {"Vzz_1e21_V_per_m2": -4.96, "asymmetry": 0.76, "Vzz_axis": "at right angles to c", "isotope": "63Cu", "quadrupole_coupling_size_MHz": 26.4, "highest_NQR_line_MHz": 14.4}}}, "ground_state": {"method": "r²SCAN", "program": "dft", "energy_above_hull_meV_per_atom": 48, "magnetic_order": "none"}, "notes_on_the_results": {"notes": ["By Löwdin's projections, Cu's d orbitals hold 9.84 electrons, and dxy + dx²−y² − (dxz + dyz)/2 − dz² is +0.02, with z along the axis of Vzz. These counts move charge from anions to cations, so they compare only between sites with like neighbours, and to about 0.03 electron. A positive imbalance makes Vzz more positive, but uneven p orbitals, which aren't counted, often outweigh it.", "At Mg1 and Mg2, a coarser mesh of k-points may change the gradient by up to a quarter, or by 0.04 × 10²¹ V/m² where it is small."]}, "run_times": {"this_property": ["r²SCAN single point with electric field gradients (6 atoms, 16×16×16 k-mesh): 10 s on 16 vCPUs (AMD EPYC).", "r²SCAN single point with electric field gradients (6 atoms, 2,000 k-points): 20 s on 4 vCPUs (Intel Xeon).", "r²SCAN single point (6 atoms, 1,024 k-points): 22 s on 4 vCPUs (Intel Xeon).", "Together these used 5.5 vCPU-minutes."]}}